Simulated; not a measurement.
{"formula": "Co2P5O16", "space_group": "P2/c", "property": "electric field gradients and quadrupole couplings", "method": {"name": "r²SCAN+U (U = 2.3 eV on Co)", "program": "dft", "known_error": "In our tests on 74 crystals, none a known magnet or with a U, 83 quadrupole couplings lay typically 10% from the measured ones, but small ones can be far off, and in four salts with nearly degenerate d orbitals Fe's Mössbauer splittings were mostly 1.6 to 3 times too large."}, "notes": ["The gradients are for atoms at rest. Vzz is the tensor's principal value of largest size. A coupling is the size of eQVzz/h, for the isotope's tabulated quadrupole moment Q (Stone, IAEA, INDC(NDS)-0833, 2021). A site's number counts its element's sites in the structure's order.", "The gradients are those of the magnetic state, whose order, uneven filling of the orbitals or slight distortion can give a site a gradient or an asymmetry that the structure's symmetry forbids. Where it makes a site's atoms differ, the largest is given. An NQR line leaves out the hyperfine field of that order, which would split it.", "The remaining notes are on the crystal's structure and ground state.", "r²SCAN+U can choose the wrong magnetic order, or give one to a crystal that really has none."], "caution": "Some of these results are doubtful; see the notes after them.", "values": {"sites": {"Co": {"Vzz_1e21_V_per_m2": -2.93, "asymmetry": 0.19, "Vzz_axis": "at 54° to its shortest bond (to O)", "isotope": "59Co", "quadrupole_coupling_size_MHz": 29.8, "highest_NQR_line_MHz": 6.36}, "P1": {"Vzz_1e21_V_per_m2": -7.01, "asymmetry": 0.34}, "P2": {"Vzz_1e21_V_per_m2": 4.92, "asymmetry": 0.68}, "P3": {"Vzz_1e21_V_per_m2": -6.16, "asymmetry": 0.52}, "O1": {"Vzz_1e21_V_per_m2": -8.66, "asymmetry": 0.98, "isotope": "17O", "quadrupole_coupling_size_MHz": 5.36, "highest_NQR_line_MHz": 1.42}, "O2": {"Vzz_1e21_V_per_m2": 11.0, "asymmetry": 0.55, "isotope": "17O", "quadrupole_coupling_size_MHz": 6.81, "highest_NQR_line_MHz": 1.94}, "O3": {"Vzz_1e21_V_per_m2": 10.5, "asymmetry": 0.41, "isotope": "17O", "quadrupole_coupling_size_MHz": 6.5, "highest_NQR_line_MHz": 1.89}, "O4": {"Vzz_1e21_V_per_m2": 13.6, "asymmetry": 0.35, "isotope": "17O", "quadrupole_coupling_size_MHz": 8.4, "highest_NQR_line_MHz": 2.46}, "O5": {"Vzz_1e21_V_per_m2": 13.7, "asymmetry": 0.38, "isotope": "17O", "quadrupole_coupling_size_MHz": 8.49, "highest_NQR_line_MHz": 2.48}, "O6": {"Vzz_1e21_V_per_m2": 10.2, "asymmetry": 0.73, "isotope": "17O", "quadrupole_coupling_size_MHz": 6.34, "highest_NQR_line_MHz": 1.75}, "O7": {"Vzz_1e21_V_per_m2": 10.2, "asymmetry": 0.48, "isotope": "17O", "quadrupole_coupling_size_MHz": 6.29, "highest_NQR_line_MHz": 1.81}, "O8": {"Vzz_1e21_V_per_m2": 11.1, "asymmetry": 0.47, "isotope": "17O", "quadrupole_coupling_size_MHz": 6.89, "highest_NQR_line_MHz": 1.99}}}, "structure": {"cell": {"a": 4.845, "b": 6.545, "c": 18.322, "beta": 91.15}, "sites": [["Co", "4g", 0.2388, 0.1794, 0.4072], ["P", "2e", 0, 0.247, 0.25], ["P", "4g", 0.2532, 0.1289, 0.5747], ["P", "4g", 0.2734, 0.4521, 0.1307], ["O", "4g", 0.0489, 0.0545, 0.9357], ["O", "4g", 0.0775, 0.3471, 0.0791], ["O", "4g", 0.1409, 0.1227, 0.3079], ["O", "4g", 0.2111, 0.4002, 0.2138], ["O", "4g", 0.2225, 0.3099, 0.6332], ["O", "4g", 0.3507, 0.2243, 0.5048], ["O", "4g", 0.4228, 0.4219, 0.3802], ["O", "4g", 0.4395, 0.0232, 0.1119]], "relaxed_in": "r²SCAN+U (U = 2.3 eV on Co)", "starting_structure": "a calculated one from the Materials Project"}, "ground_state": {"method": "r²SCAN+U", "program": "dft", "energy_above_hull_meV_per_atom": 58, "magnetic_order": "ferromagnetic", "kind_of_order_is_decided_in_this_method": false}, "notes_on_the_results": {"notes": ["By Löwdin's projections, Co's d orbitals hold 7.07 electrons, and dxy + dx²−y² − (dxz + dyz)/2 − dz² is −0.10, with z along the axis of Vzz. These counts move charge from anions to cations, so they compare only between sites with like neighbours, and to about 0.03 electron. A positive imbalance makes Vzz more positive, but uneven p orbitals, which aren't counted, often outweigh it.", "Where the asymmetry is near 1, Vzz's sign and axis say little.", "The remaining notes are on the crystal's structure and ground state.", "The magnetic order is undecided, since the lowest states are too close to rank with confidence.", "The gap depends on the order: in r²SCAN+U and on the same k-points, another state, with opposed spins and no net moment, has a gap that is 0.06 eV wider.", "Where a spin is spread over several atoms, as here, the gap in r²SCAN+U was mostly from a tenth to nearly all of HSE06's in our tests."]}, "run_times": {"this_property": ["r²SCAN+U single point with electric field gradients (46 atoms, 64 k-points, spin-polarised): 2.4 min on 16 vCPUs (AMD EPYC).", "r²SCAN+U single point (46 atoms, 64 k-points, spin-polarised): 2.6 min on 16 vCPUs (AMD EPYC).", "Together these used 81 vCPU-minutes."]}}